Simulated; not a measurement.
{"formula": "Ca4SbAsO", "space_group": "I4mm", "property": "Seebeck coefficient against doping and temperature", "of": {"carriers": "holes"}, "method": {"name": "Boltzmann equation at a constant relaxation time, on HSE06's bands with spin–orbit coupling, as our own script fitted them to its levels and r²SCAN's", "program": "The DFT code and BoltzTraP2 26.3.1", "known_error": "In our only tests with gaps over 1 eV in r²SCAN, on three oxides and TiCoSb, whose gaps reach 2.2 eV, it fell short of all 14 measured coefficients, typically by a third. Our checks add no k-points between the lines that a note describes, so a value can occasionally be off by several times what they show, above all where many bands cross near an edge, as in a supercell."}, "notes": ["Each mass is that of one parabolic band with as many holes and the same conductivity or Seebeck coefficient.", "The values without an axis are for grains of all orientations side by side.", "While one sign of carrier conducts, the coefficient depends on how the relaxation time changes with energy, and not on its length. The second set of values has scattering in proportion to the density of states, which in doped crystals missed measurements by more, nearly always falling short, and sometimes had the wrong sign.", "Doping only moves the Fermi level in the static crystal's bands, which is crude at 10²¹ per cm³. Phonon drag and polarons are left out, and whether the crystal can be so doped or so heated isn't calculated.", "The remaining notes are on the crystal's structure and ground state.", "The gap in r²SCAN is typically 20 to 30% too narrow, by our tests.", "With spin–orbit coupling a gap in r²SCAN is usually too narrow, so it needn't be nearer the real one than the gap without."], "structure": {"cell": {"a": 4.594, "c": 16.121}, "sites": [["Ca", "2a", 0, 0, 0], ["Ca", "2a", 0, 0, 0.3458], ["Ca", "4b", 0, 0.5, 0.1581], ["Sb", "2a", 0, 0, 0.8026], ["As", "2a", 0, 0, 0.5286], ["O", "2a", 0, 0, 0.1462]], "relaxed_in": "r²SCAN", "starting_structure": "a calculated one, made by putting other elements into a structure from the Materials Project or the Crystallography Open Database and relaxing it with the learned potential PET-OMat"}, "values": {"net_doping_per_cm3": [1e+18, 1e+19, 1e+20, 1e+21], "seebeck_coefficient_microvolt_per_K": {"300 K": [395, 211, 94, 32], "600 K": [526, 332, 170, 65], "900 K": [606, 410, 229, 96]}, "seebeck_coefficient_with_scattering_by_density_of_states_microvolt_per_K": {"300 K": [325, 141, 29, 1], "600 K": [429, 236, 80, 7], "900 K": [500, 304, 128, 19]}, "seebeck_coefficient_by_axis_microvolt_per_K": {"a": {"300 K": [393, 209, 92, 33], "600 K": [523, 330, 169, 67], "900 K": [606, 409, 229, 99]}, "c": {"300 K": [412, 228, 108, 24], "600 K": [543, 349, 177, 50], "900 K": [610, 413, 226, 76]}}, "conductivity_over_relaxation_time_1e18_per_ohm_m_s": {"300 K": [0.067, 0.63, 5.0, 33], "600 K": [0.054, 0.53, 4.7, 32], "900 K": [0.045, 0.45, 4.2, 30]}, "conductivity_over_relaxation_time_by_axis_1e18_per_ohm_m_s": {"a": {"300 K": [0.09, 0.85, 6.6, 44], "600 K": [0.071, 0.69, 6.1, 42], "900 K": [0.059, 0.59, 5.5, 40]}, "c": {"300 K": [0.02, 0.2, 2.0, 12], "600 K": [0.019, 0.19, 1.8, 12], "900 K": [0.017, 0.17, 1.6, 11]}}, "undoped_seebeck_coefficient_microvolt_per_K": {"900 K": -246}, "undoped_seebeck_coefficient_with_scattering_by_density_of_states_microvolt_per_K": {"900 K": -607}, "undoped_seebeck_coefficient_by_axis_microvolt_per_K": {"a": {"900 K": -264}, "c": {"900 K": -97}}, "undoped_conductivity_over_relaxation_time_1e18_per_ohm_m_s": {"900 K": 0.00012}, "undoped_conductivity_over_relaxation_time_by_axis_1e18_per_ohm_m_s": {"a": {"900 K": 0.00016}, "c": {"900 K": 3.8e-05}}, "undoped_carriers_of_each_sign_per_cm3": {"900 K": 980000000000000.0}, "fermi_level_below_the_valence_band_top_eV": {"300 K": [-0.05, 0.02, 0.13, 0.38], "600 K": [-0.17, -0.05, 0.1, 0.36], "900 K": [-0.33, -0.15, 0.05, 0.34]}, "conductivity_mass_in_electron_masses": {"300 K": [0.42, 0.44, 0.56, 0.84], "600 K": [0.53, 0.54, 0.6, 0.88], "900 K": [0.62, 0.63, 0.67, 0.94]}, "seebeck_mass_in_electron_masses": {"300 K": [0.47, 0.49, 0.72, 1.1], "600 K": [0.64, 0.66, 0.79, 1.1], "900 K": [0.8, 0.81, 0.88, 1.1]}, "highest_power_factor_over_relaxation_time_1e10_W_per_m_K2_s": {"300 K": 5.2, "600 K": 16, "900 K": 29}, "doping_at_that_power_factor_per_cm3": {"300 K": 2e+20, "600 K": 3e+20, "900 K": 5e+20}, "seebeck_coefficient_at_that_power_factor_microvolt_per_K": {"300 K": 71, "600 K": 114, "900 K": 125}, "with_a_coefficient_of_at_least_100_microvolt_per_K": {"highest_power_factor_over_relaxation_time_1e10_W_per_m_K2_s": {"300 K": 4.2}, "doping_at_that_power_factor_per_cm3": {"300 K": 8e+19}, "seebeck_coefficient_at_that_power_factor_microvolt_per_K": {"300 K": 101}}, "gap_of_these_bands_eV": 1.67}, "ground_state": {"method": "r²SCAN", "program": "dft", "energy_above_hull_meV_per_atom": 1, "magnetic_order": "none"}, "notes_on_the_results": {"notes": ["The bands are r²SCAN's, corrected by a fit to HSE06's own levels at 49 k-points. Near the edges the fit misses a point that is left out of it by about 3 meV, on average.", "The bands have a gap of 1.67 eV, against a gap of 1.37 eV in r²SCAN with spin–orbit coupling.", "Within 0.3 eV of their top, the valence bands have maxima at Γ (one valley) and at Γ (one valley, 0.13 eV lower).", "The sums count the calculated bands' states within 1.2 eV of the band edges, with BoltzTraP2's limit on the Fermi function's argument (fd._FD_XMAX) set to 60. For the second set, our script finds the mean squared velocity at each energy in bins of 0.005 meV, on up to eight randomly shifted k-meshes.", "BoltzTraP2 interpolated the bands from 205 k-points that symmetry leaves distinct, and misses further points near the edges by about 1 meV. The crystal's lattice planes lie up to 8.1 Å apart, so each k-point near a band edge was put on a line of 12 across the zone, at right angles to those planes. As a check, the sums were repeated with lines of half as many, and with a Fourier series that is smoother from one line to the next, each time with other random shifts. That changes the given tables of Seebeck coefficients and conductivities by 3% or less, with a coefficient's size taken as at least 86 μV/K and at most 500.", "The undoped values hang on the gap, and the coefficient above all on the assumption that electrons and holes have the same relaxation time. At 900 K they hold only for a perfect crystal, since a real one's defects can outnumber so few carriers. At 300 and 600 K so few carriers cross the gap that they aren't given.", "The highest power factor is sought among the dopings of 10¹⁷ to 10²¹ per cm³ that give the coefficient the carriers' own sign, and leave the Fermi level within 0.5 eV of the gap. At 300 K its coefficient is under 100 μV/K in size, so the carriers' own conduction of heat would leave a poor thermoelectric."]}, "run_times": {"this_property": ["r²SCAN+SOC single point with band energies, 3 runs (7 atoms, 75 k-points): from 10 s (bands at 30 k-points) to 15 s (bands at 48 k-points) on 16 vCPUs (AMD EPYC), summing to 38 s.", "r²SCAN+SOC single point with band energies (7 atoms, 75 k-points, bands at 8 k-points): 20 s on 4 vCPUs (AMD EPYC).", "Gaussian-process model of a hybrid's correction to the bands, 3 runs: 2 s each on 4 vCPUs (Intel Xeon), summing to 6 s.", "HSE06+SOC single point with band energies, 2 runs (7 atoms, 32 k-points, light settings): 87 s (bands at 18 k-points) and 1.9 min (bands at 23 k-points) on 16 vCPUs (AMD EPYC).", "r²SCAN+SOC single point with band energies (7 atoms, 75 k-points, bands at 120 k-points): 52 s on 16 vCPUs (Intel Xeon).", "BoltzTraP2, band interpolation and Boltzmann transport, 3 runs (7 atoms, 18 bands): from 28 s (205 irreducible k-points) to 31 s (150 irreducible k-points) on 4 vCPUs (AMD EPYC), summing to 88 s.", "BoltzTraP2, band interpolation and search for valleys (7 atoms, 18 bands, 91 irreducible k-points): 4 s on 4 vCPUs (AMD EPYC).", "Together these used 85 vCPU-minutes."]}}